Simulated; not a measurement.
{"formula": "CaCuF6", "space_group": "P-1", "property": "effective masses", "method": {"name": "r²SCAN without spin–orbit coupling or phonons, as the bare bands' conductivity masses, averaged over each edge's carriers at 300 K", "program": "The DFT code and BoltzTraP2 26.3.1", "known_error": "We have no test on magnets or on bands as narrow as its electrons' and holes', whose masses depend strongly on the functional, and whose real carriers often hop as small polarons."}, "notes": ["A carrier's mass is the harmonic mean over directions.", "The distance to the next band is the least at one k-point, among the states within 0.1 eV of the edge.", "The moments are held in their order, which a real crystal may have lost at 300 K. Another order, even of nearly the same energy, can halve or double a heavy mass.", "Values are capped at 50 mₑ. A heavier mass is only rough, and the interpolation's noise can make it far too light.", "The remaining notes are on the crystal's structure and ground state.", "r²SCAN can choose the wrong magnetic order, or give one to a crystal that really has none."], "caution": "Some of these results are doubtful; see the notes after them.", "values": {"electron_mass_mₑ": 15, "electron_masses_by_direction_mₑ": {"at 14° from [11−1]": 7.3, "at 5° from [1−10]": 18, "at 14° from [111]": "over 50"}, "electron_density_of_states_mass_mₑ": 15, "effective_density_of_conduction_states_at_300_K_per_cm3": 1.4e+21, "distance_to_the_next_conduction_band_of_its_spin_eV": 0.55, "hole_mass_mₑ": 7.6, "hole_masses_by_direction_mₑ": {"at 16° from [111]": 3.5, "at 9° from [01−1]": 13, "at 17° from [1−10]": 32}, "hole_density_of_states_mass_mₑ": 13, "effective_density_of_valence_states_at_300_K_per_cm3": 1.2e+21, "distance_to_the_next_valence_band_of_its_spin_eV": 0.48}, "structure": {"cell": {"a": 4.408, "b": 5.043, "c": 5.298, "alpha": 96.17, "beta": 113.47, "gamma": 105.85}, "sites": [["Ca", "1a", 0, 0, 0], ["Cu", "1g", 0, 0.5, 0.5], ["F", "2i", 0.1262, 0.6838, 0.2642], ["F", "2i", 0.2224, 0.2672, 0.4718], ["F", "2i", 0.3914, 0.7631, 0.83]], "relaxed_in": "r²SCAN", "starting_structure": "a calculated one from the Alexandria database"}, "ground_state": {"method": "r²SCAN", "program": "dft", "energy_above_hull_meV_per_atom": 60, "magnetic_order": "antiferromagnetic"}, "notes_on_the_results": {"notes": ["Electrons: 7.34 mₑ at 14° from [11−1], 18.3 at 5° from [1−10] and 100 at 14° from [111], with a harmonic mean of 15.0. Their density-of-states mass, with all bands and valleys, is 14.9 mₑ. At the edge's own wavevector, the next band of its spin lies 0.58 eV higher. Among the states within 0.1 eV of the edge, that vertical distance falls to about 0.55 eV.", "The gap of these bands, 0.59 eV, is well under HSE06's, 2.09, but HSE06 can overstate the gaps of such compounds, so either may be the nearer.", "The real crystal may be a metal, without these band edges.", "The magnetic cell is twice as large as the crystal's primitive cell. That folds the bands, so the next band can be the same one, brought from another wavevector.", "The remaining notes are on the crystal's structure and ground state.", "The crystal's relaxation began in space group R-3 with 8 atoms in the primitive cell, and didn't keep that symmetry.", "Without a U, the gap in r²SCAN of a compound with moments on an open d shell can be several times too narrow."]}, "run_times": {"this_property": ["r²SCAN single point with band energies, 5 runs (16 atoms, 240 k-points, spin-polarised): from 25 s (bands at 1 k-point) to 82 s (bands at 320 k-points) on 16 vCPUs (AMD EPYC), summing to 4.4 min.", "BoltzTraP2, band interpolation and Boltzmann transport (16 atoms, 4 bands, 400 irreducible k-points): 4 s on 4 vCPUs (Intel Xeon).", "Together these used 71 vCPU-minutes."]}}